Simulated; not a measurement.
{"material": "WP₂ on 6H-SiC(0001)", "family": "contacts to silicon carbide", "design": {"semiconductor": "6H-SiC", "face": "(0001)", "contact": "WP2"}, "name": "WP₂ on 6H-SiC(0001)", "semiconductor": "6H-SiC", "semiconductor_face": "(0001)", "contact": "WP2", "contact_structure": "relaxed from COD 1537273", "contact_space_group": "Cmc2_1", "spin": "none, so any magnetic order is left out", "terminating_element": null, "segregated_element": null, "method": "Periodic cells of alternating semiconductor and contact, each with two interfaces and its own orientation of the contact, which takes the strain. The learned potential PET-MAD chose each cell's endings and arrangement. Our DFT code then relaxed all but the semiconductor's middle in r²SCAN (PAW, 480 eV). A barrier joins r²SCAN's Fermi level to the bulk's HSE06 band edges through the electrostatic potential in that middle, with spin–orbit coupling in the valence edge. It is the named face's, and the interface energy is the mean of that face's and the opposite one's. The interface energy is against the bulk semiconductor and the strained contact, whose strain energy is the learned potential's, at the chemical potentials given, which are in the middle of any range that is left free, and against the pure element for any added atoms. That with no reservoir has each cell at the potentials that favour it least, of those that the two crystals allow. A relaxation has settled once its forces are under 0.12 eV/Å and the next step promises under 0.03 eV, or once they are under 0.35 eV/Å and two steps have gained under 0.03 eV.", "check_against_measurements": {"summary": "This method failed its comparison with measurements on such contacts. Against 8 published barriers of cleanly laid or reacted contacts on bare 6H-SiC, it was 0.39 eV off (root mean square), and 0.18 eV too high on average. Seven more, on oxygen-covered 3C-SiC, were 0.71 eV too low. Over all 15, the difference between two contacts was 0.51 eV off, which is worse than the 0.41 eV of predicting none, and had the right sign in only 12 of 23 pairs that differ by 0.2 eV or more. Most compounds, and interface energies, are unchecked. The calculated gaps are 0.11 to 0.14 eV under the measured ones in Hara's thesis (Kyoto University). So these values are this method's, and aren't known to be a real contact's.", "properties": {}}, "notes": ["with one cell, the barrier is that of the arrangement found, and another search could give a different one", "on this polar face the barrier is rough, as the potential's slope in the semiconductor's middle is followed in a straight line to the face", "every interface is clean and at 0 K; the search lets the outer 3 to 4 Å of each crystal mix, which for a reactive metal can take up most or all of the contact, as that may be only 11 Å thick", "the search is short and can miss the lowest arrangement, and the barriers have no image lowering or band bending", "the k-mesh is shifted to leave out the zone's centre, so states at a band's very edge aren't sampled; a negative barrier means that the Fermi level lies in the band, and its size is rough", "VASP supplied the band edges' small steps from the k-mesh to the true extrema, and the spin–orbit shift", "the search could add or remove outer atoms, so the element that meets the contact needn't be the one that usually ends this face"], "electron_barrier_eV": 1.13, "hole_barrier_eV": 1.78, "hse06_band_gap_eV": 2.91, "interface_energy_J_per_m2": 1.49, "interface_energy_with_no_reservoir_J_per_m2": 1.49, "values_are": "means over the cells", "cells_without_a_result": 0, "barrier_standard_error_eV": 0.27, "barrier_standard_error_is": "from the 0.27 eV by which such a contact's cells usually scatter", "chemical_potentials_against_the_elements_eV": {"Si": -0.36, "C": -0.36, "W": -0.61, "P": -0.3}, "cells": [{"contact_face": "(010)", "contact_strains_percent": [6.8, -3.3], "area_angstrom2": 32.8, "formula": "C36P24Si36W12", "electron_barrier_eV": 1.13, "hole_barrier_eV": 1.78, "interface_energy_J_per_m2": 1.49, "rough_electron_barrier_at_the_opposite_face_eV": 1.48, "k_mesh": [6, 6, 1], "largest_force_eV_per_angstrom": 0.094, "relaxation_settled": true, "thickest_mixed_layer_angstrom": 0.0, "contact_atoms": 36, "contact_atoms_over_3.6_angstrom_from_the_semiconductors": 26, "structure_from_the_learned_potential": {"lattice_angstrom": [[6.153, 0.0, 0.0], [-3.077, 5.329, 0.0], [-2.274, 2.247, 39.494]], "species": ["W", "W", "P", "P", "P", "P", "W", "W", "P", "P", "C", "C", "C", "C", "Si", "Si", "Si", "Si", "C", "C", "C", "C", "Si", "Si", "Si", "Si", "C", "C", "C", "C", "Si", "Si", "Si", "Si", "C", "C", "C", "C", "Si", "Si", "Si", "Si", "C", "C", "C", "C", "Si", "Si", "Si", "Si", "C", "C", "C", "C", "Si", "Si", "Si", "Si", "C", "C", "C", "C", "Si", "Si", "Si", "Si", "C", "C", "C", "C", "Si", "Si", "Si", "Si", "C", "C", "C", "C", "Si", "Si", "Si", "Si", "P", "P", "W", "W", "P", "P", "P", "P", "W", "W", "P", "P", "P", "P", "W", "W", "P", "P", "P", "P", "W", "W", "P", "P", "P", "P"], "cartesian_positions_angstrom": [[1.282, 2.514, -15.04], [-0.256, 5.179, -15.04], [-1.232, 2.838, -14.735], [0.307, 0.174, -14.735], [2.682, 1.545, -13.222], [1.143, 4.209, -13.222], [3.6, 3.853, -12.884], [5.139, 1.189, -12.884], [1.165, 0.671, -11.982], [-0.374, 3.335, -11.982], [4.646, 0.906, -10.512], [3.108, 3.57, -10.512], [1.524, 0.878, -10.259], [-0.014, 3.543, -10.259], [3.129, 1.806, -9.862], [1.59, 4.47, -9.862], [-0.05, 1.746, -9.678], [-1.588, 4.41, -9.678], [3.086, 1.783, -7.922], [1.549, 4.447, -7.922], [-1.549, 4.434, -7.822], [-0.01, 1.77, -7.822], [3.087, 0.006, -7.263], [1.549, 2.671, -7.262], [3.064, 5.322, -7.214], [4.603, 2.657, -7.215], [-0.005, -0.002, -5.331], [4.61, 2.662, -5.332], [3.08, 0.003, -5.358], [1.541, 2.667, -5.358], [1.535, 4.44, -4.72], [3.074, 1.775, -4.72], [-1.537, 4.442, -4.721], [0.001, 1.778, -4.721], [1.538, 4.441, -2.831], [3.077, 1.776, -2.831], [-1.538, 4.441, -2.831], [0.0, 1.776, -2.831], [0.0, 3.553, -2.204], [1.538, 0.888, -2.204], [3.077, 3.553, -2.204], [4.615, 0.888, -2.204], [0.0, 3.553, -0.317], [1.538, 0.888, -0.317], [3.077, 3.553, -0.317], [4.615, 0.888, -0.317], [0.0, 0.0, 0.314], [4.615, 2.664, 0.314], [3.077, 0.0, 0.314], [1.538, 2.664, 0.314], [0.0, 0.0, 2.206], [4.615, 2.664, 2.206], [3.077, 0.0, 2.206], [1.538, 2.664, 2.206], [0.0, 3.553, 2.831], [1.538, 0.888, 2.831], [3.077, 3.553, 2.831], [4.615, 0.888, 2.831], [0.001, 3.554, 4.727], [1.54, 0.889, 4.727], [3.077, 3.554, 4.717], [4.615, 0.889, 4.717], [1.545, 4.445, 5.346], [3.083, 1.781, 5.346], [-1.544, 4.438, 5.348], [-0.005, 1.774, 5.346], [3.089, 1.785, 7.24], [1.55, 4.449, 7.24], [-1.549, 4.436, 7.241], [-0.01, 1.772, 7.239], [1.525, 2.658, 7.828], [-0.013, 5.323, 7.828], [-1.521, 2.676, 7.908], [0.016, 0.012, 7.908], [1.509, 2.649, 9.692], [-0.03, 5.314, 9.692], [-1.519, 2.678, 9.851], [0.02, 0.012, 9.851], [1.519, 4.431, 10.221], [3.057, 1.766, 10.221], [-1.511, 4.458, 10.574], [0.027, 1.794, 10.573], [1.108, 4.19, 12.368], [2.646, 1.526, 12.368], [-1.028, 4.736, 13.35], [0.511, 2.072, 13.35], [4.202, 2.425, 13.583], [2.664, 5.09, 13.583], [0.341, 3.748, 15.18], [1.879, 1.083, 15.18], [4.391, 0.761, 15.464], [2.853, 3.425, 15.464], [0.413, 0.239, 16.584], [-1.126, 2.904, 16.584], [1.955, 2.908, 17.77], [3.493, 0.243, 17.77], [1.313, 0.76, 18.886], [-0.226, 3.424, 18.886], [4.951, 1.084, 19.195], [3.413, 3.748, 19.195], [1.107, 2.417, 20.721], [-0.431, 5.081, 20.721], [2.088, 4.763, 21.034], [3.627, 2.098, 21.034], [-0.349, 1.578, 22.147], [-1.887, 4.243, 22.147], [1.183, 4.241, 23.333], [2.721, 1.576, 23.333]]}, "structure_relaxed_in_r2scan": {"lattice_angstrom": [[6.153, 0.0, 0.0], [-3.077, 5.329, 0.0], [-2.292, 2.233, 39.478]], "species": ["W", "W", "P", "P", "P", "P", "W", "W", "P", "P", "C", "C", "C", "C", "Si", "Si", "Si", "Si", "C", "C", "C", "C", "Si", "Si", "Si", "Si", "C", "C", "C", "C", "Si", "Si", "Si", "Si", "C", "C", "C", "C", "Si", "Si", "Si", "Si", "C", "C", "C", "C", "Si", "Si", "Si", "Si", "C", "C", "C", "C", "Si", "Si", "Si", "Si", "C", "C", "C", "C", "Si", "Si", "Si", "Si", "C", "C", "C", "C", "Si", "Si", "Si", "Si", "C", "C", "C", "C", "Si", "Si", "Si", "Si", "P", "P", "W", "W", "P", "P", "P", "P", "W", "W", "P", "P", "P", "P", "W", "W", "P", "P", "P", "P", "W", "W", "P", "P", "P", "P"], "cartesian_positions_angstrom": [[1.299, 2.526, -15.043], [-0.239, 5.19, -15.043], [-1.232, 2.84, -14.743], [0.306, 0.175, -14.743], [2.686, 1.551, -13.238], [1.147, 4.216, -13.238], [3.61, 3.86, -12.918], [5.148, 1.196, -12.918], [1.183, 0.682, -11.998], [-0.355, 3.346, -11.998], [4.64, 0.902, -10.481], [3.102, 3.567, -10.481], [1.521, 0.878, -10.272], [-0.017, 3.542, -10.272], [3.123, 1.803, -9.851], [1.585, 4.467, -9.85], [-0.052, 1.746, -9.684], [-1.59, 4.411, -9.684], [3.083, 1.78, -7.911], [1.544, 4.444, -7.911], [-1.549, 4.434, -7.826], [-0.011, 1.77, -7.826], [3.085, 0.005, -7.263], [1.547, 2.67, -7.262], [3.063, 5.321, -7.219], [4.602, 2.657, -7.218], [-0.005, -0.003, -5.332], [4.61, 2.661, -5.332], [3.078, 0.001, -5.355], [1.54, 2.666, -5.354], [1.535, 4.439, -4.72], [3.073, 1.774, -4.72], [-1.538, 4.441, -4.722], [0.0, 1.776, -4.722], [1.538, 4.441, -2.831], [3.077, 1.776, -2.831], [-1.538, 4.441, -2.831], [0.0, 1.776, -2.831], [0.0, 3.553, -2.204], [1.538, 0.888, -2.204], [3.077, 3.553, -2.204], [4.615, 0.888, -2.204], [0.0, 3.553, -0.317], [1.538, 0.888, -0.317], [3.077, 3.553, -0.317], [4.615, 0.888, -0.317], [0.0, 0.0, 0.314], [4.615, 2.664, 0.314], [3.077, 0.0, 0.314], [1.538, 2.664, 0.314], [0.0, 0.0, 2.206], [4.615, 2.664, 2.206], [3.077, 0.0, 2.206], [1.538, 2.664, 2.206], [0.0, 3.553, 2.831], [1.538, 0.888, 2.831], [3.077, 3.553, 2.831], [4.615, 0.888, 2.831], [0.0, 3.553, 4.726], [1.538, 0.888, 4.726], [3.076, 3.552, 4.716], [4.615, 0.888, 4.716], [1.544, 4.444, 5.346], [3.082, 1.78, 5.346], [-1.544, 4.438, 5.348], [-0.006, 1.773, 5.349], [3.086, 1.782, 7.237], [1.548, 4.446, 7.237], [-1.547, 4.436, 7.237], [-0.009, 1.772, 7.238], [1.525, 2.657, 7.836], [-0.013, 5.322, 7.836], [-1.523, 2.674, 7.905], [0.015, 0.009, 7.905], [1.516, 2.652, 9.703], [-0.022, 5.317, 9.703], [-1.518, 2.676, 9.839], [0.02, 0.012, 9.839], [1.526, 4.434, 10.234], [3.064, 1.77, 10.234], [-1.522, 4.45, 10.57], [0.016, 1.786, 10.57], [1.125, 4.203, 12.402], [2.663, 1.538, 12.402], [-1.032, 4.734, 13.357], [0.506, 2.07, 13.357], [4.193, 2.423, 13.618], [2.654, 5.088, 13.618], [0.328, 3.743, 15.173], [1.867, 1.079, 15.173], [4.388, 0.759, 15.451], [2.85, 3.423, 15.451], [0.413, 0.24, 16.592], [-1.125, 2.904, 16.592], [1.965, 2.912, 17.761], [3.503, 0.247, 17.761], [1.318, 0.763, 18.886], [-0.221, 3.427, 18.886], [4.956, 1.088, 19.196], [3.417, 3.752, 19.196], [1.108, 2.419, 20.699], [-0.43, 5.083, 20.699], [2.084, 4.758, 21.012], [3.622, 2.093, 21.012], [-0.347, 1.577, 22.131], [-1.885, 4.241, 22.131], [1.18, 4.236, 23.296], [2.718, 1.571, 23.296]]}}], "run_times": ["structure search with the learned potential PET-MAD, 4 runs (99 to 220 atoms): 552 to 909 s each on 16 vCPUs (AMD EPYC, Intel Xeon).", "r²SCAN relaxation in our DFT code (108 atoms): 229 s on 16 vCPUs (Intel Xeon).", "r²SCAN single point in our DFT code (108 atoms): 350 s on 16 vCPUs (Intel Xeon)."]}